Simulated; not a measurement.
{"material": "amorphous Hf₆₈La₃₂ oxynitride with 49% N", "family": "amorphous high-κ oxides", "design": {"base": "Hf", "second": "La", "second_percent": 32, "third": null, "third_percent": 0, "fourth": null, "fourth_percent": 0, "nitrogen": 49}, "nominal_atomic_percent": {"Hf": 27.44, "La": 12.91, "N": 29.23, "O": 30.42}, "method": "One cell of this glass, which learned potentials quenched from the melt and DFT then relaxed. One cell's values scatter about the glass's. Springs kept the hot anions from pairing. So fast a quench leaves more disorder than a real glass has, and the composition may really crystallise or unmix. VASP then calculated the cells in r²SCAN+rVV10 at one k-point, without spin. A cell counts as relaxed if no force is over 0.15 eV/Å. A learned potential proposes how the ions follow a strain or a field, and directions in which it slides are pinned. That can leave one cell's modulus a fifth too high. The moduli are Voigt's averages, an upper bound. Neighbours are counted within 1.32 times the cation's usual distance to its three nearest anions, and their means are over the cations. The mean bond length averages each kind of bond's median. The formation energy is from the elements' crystals and molecules, whose runs had their own cutoff and k-meshes, with no correction. The electrons' responses are plain r²SCAN's. The spectrum is of independent electrons on a finer mesh, with the empty bands raised by HSE06's shift. Tauc's line is fitted where α is 30,000 to 200,000 per cm, and no gap is given where it ends well below the cells' lowest transitions. The index is at 633 nm, from ε∞ in a finite field, with that spectrum's dispersion.", "check_against_measurements": {"summary": "Against measurements on dense films and bulk glasses of oxides and oxynitrides, this method's mean error, and its root-mean-square error in a change, were: density 1% low and 5% (45 cases); Young's modulus 18% low and 21% (29 cases); index 1% high and 3% (34 cases); dielectric constant κ 3% low and 37% (76 cases); Tauc gap 13% low and 23% (31 cases, and 1 with no value). Over amorphous materials of all sorts, they were 1% high and 2% for 50 bond lengths, and 1% high and 13% for 53 coordination numbers. No formation energy or thermal conductivity was compared.", "properties": {"density": {"bar": "met", "least_change_taken_as_resolved": "12%"}, "Young's modulus": {"bar": "missed, with an error in a change of 21% (23% among films), against a bar of 11% and 64% for predicting no change", "least_change_taken_as_resolved": "26%"}, "refractive index": {"bar": "missed, with an error in a change of 4.1% among films, against a bar of 3.5% and 19% for predicting no change", "least_change_taken_as_resolved": "7%"}, "dielectric constant κ": {"bar": "missed, with an error in a change of 37% (45% among films), against a bar of 15% and 90% for predicting no change", "least_change_taken_as_resolved": "57%"}, "Tauc gap": {"bar": "missed, with an error in a change of 23%, against a bar of 9% and 39% for predicting no change", "least_change_taken_as_resolved": "26%"}, "mean bond length": {"bar": "missed, with an error in a change of 2.7% among films, against a bar of 2% and 22% for predicting no change", "least_change_taken_as_resolved": "4%"}, "mean coordination number": {"bar": "missed, with an error in a change of 13% (15% among films), against a bar of 10% and 69% for predicting no change", "least_change_taken_as_resolved": "17%"}}}, "known_limit": "In the comparison with measurements, five of nine films with much La or Zr had a calculated κ of 1.6 to 1.8 times the measured one, though two of LaLuO₃ had a third too little. So a rise in κ that comes from adding either may not be real.", "atoms_in_the_cell": {"Hf": 27, "La": 13, "N": 29, "O": 30}, "density_g_per_cm3": 8.81, "youngs_modulus_gpa": 113.571, "mean_coordination": 6.025, "mean_bond_length_angstrom": 2.275, "formation_energy_ev_per_atom": -2.698, "bulk_modulus_gpa": 121.381, "shear_modulus_gpa": 42.249, "failures": [], "structure_from_the_learned_potential": {"cubic_cell_side_angstrom": 11.228, "positions_angstrom": {"Hf": [[2.622, 0.971, 4.159], [10.228, 4.805, 2.363], [7.446, 8.259, 9.679], [10.615, 7.884, 8.543], [4.95, 11.126, 1.129], [2.04, 10.264, 2.024], [1.002, 4.947, 10.373], [5.462, 7.974, 0.833], [4.393, 6.059, 9.705], [1.796, 4.66, 4.322], [6.754, 4.928, 8.038], [3.033, 1.749, 10.351], [5.041, 8.56, 7.539], [0.97, 2.108, 1.373], [5.037, 2.219, 3.158], [0.982, 7.202, 2.18], [7.9, 7.943, 6.529], [0.681, 2.402, 7.531], [2.81, 6.317, 7.226], [8.115, 2.538, 2.909], [7.945, 0.113, 0.696], [3.371, 4.922, 1.537], [10.91, 2.075, 4.602], [7.978, 2.651, 5.982], [10.027, 5.219, 5.435], [9.753, 5.139, 8.409], [10.304, 10.56, 3.457]], "La": [[0.235, 8.192, 5.365], [4.095, 2.847, 6.466], [2.105, 10.517, 7.008], [4.032, 8.193, 4.156], [6.727, 5.484, 3.999], [6.827, 4.606, 0.359], [9.464, 10.994, 7.435], [8.537, 7.931, 2.097], [9.535, 2.459, 10.223], [6.875, 10.79, 4.578], [10.973, 10.464, 10.72], [6.223, 0.311, 8.734], [2.878, 9.024, 10.155]], "N": [[9.485, 3.616, 4.136], [8.517, 4.472, 6.779], [7.947, 6.754, 8.282], [2.412, 3.349, 0.216], [2.408, 6.108, 9.235], [1.661, 1.53, 5.863], [2.816, 8.151, 6.382], [2.8, 6.113, 3.194], [11.211, 3.769, 8.92], [5.127, 7.985, 9.781], [6.958, 9.391, 8.017], [0.096, 6.007, 3.896], [9.695, 8.769, 6.921], [9.106, 1.035, 3.886], [4.045, 10.278, 8.209], [5.965, 8.528, 5.608], [0.553, 9.004, 3.103], [3.901, 9.292, 1.471], [1.98, 0.301, 0.096], [4.873, 6.154, 7.545], [8.373, 0.386, 9.932], [6.585, 9.816, 0.395], [6.678, 2.988, 4.352], [3.558, 0.952, 2.254], [10.9, 6.316, 7.055], [0.786, 0.72, 3.012], [6.427, 0.799, 2.317], [4.614, 6.067, 0.531], [8.168, 4.91, 2.278]], "O": [[4.905, 1.088, 10.679], [5.528, 4.401, 9.581], [6.13, 7.477, 2.714], [0.356, 3.816, 5.749], [0.147, 0.752, 8.543], [4.612, 1.088, 4.958], [5.147, 3.909, 2.068], [10.637, 1.244, 0.577], [10.993, 10.604, 5.385], [7.317, 7.072, 0.187], [9.414, 10.187, 1.463], [1.716, 5.951, 0.752], [10.92, 3.882, 0.658], [8.675, 9.4, 4.014], [7.471, 0.72, 6.553], [10.381, 6.67, 1.528], [3.281, 3.161, 3.996], [2.798, 10.213, 4.181], [9.405, 8.817, 9.882], [8.165, 4.304, 9.541], [8.057, 2.32, 0.865], [6.31, 3.04, 7.259], [2.648, 2.219, 8.409], [0.713, 3.402, 3.035], [1.25, 8.842, 0.641], [8.518, 6.659, 4.949], [0.889, 9.191, 8.777], [9.996, 1.945, 6.501], [10.702, 6.267, 9.873], [2.766, 4.719, 6.089]]}}, "structure_relaxed_by_dft": {"cubic_cell_side_angstrom": 11.228, "positions_angstrom": {"Hf": [[2.615, 0.937, 4.139], [10.258, 4.764, 2.359], [7.473, 8.247, 9.638], [10.646, 7.883, 8.528], [4.908, 11.166, 1.114], [1.994, 10.236, 2.028], [1.037, 4.954, 10.38], [5.492, 8.022, 0.816], [4.417, 6.025, 9.714], [1.796, 4.607, 4.343], [6.774, 4.885, 8.037], [3.017, 1.766, 10.326], [5.03, 8.556, 7.53], [0.982, 2.077, 1.37], [5.023, 2.246, 3.16], [0.962, 7.171, 2.21], [7.915, 7.97, 6.474], [0.678, 2.422, 7.516], [2.814, 6.294, 7.231], [8.088, 2.556, 2.904], [7.922, 0.129, 0.702], [3.387, 4.947, 1.547], [10.906, 2.024, 4.605], [7.995, 2.631, 5.963], [10.022, 5.213, 5.424], [9.779, 5.141, 8.411], [10.241, 10.546, 3.473]], "La": [[0.296, 8.235, 5.378], [4.092, 2.816, 6.468], [2.147, 10.535, 7.039], [4.073, 8.19, 4.143], [6.644, 5.485, 3.992], [6.869, 4.656, 0.372], [9.475, 10.985, 7.445], [8.569, 7.857, 2.204], [9.565, 2.459, 10.241], [6.821, 10.804, 4.608], [10.942, 10.486, 10.72], [6.235, 0.304, 8.761], [2.858, 8.948, 10.182]], "N": [[9.522, 3.574, 4.11], [8.543, 4.442, 6.78], [7.958, 6.754, 8.241], [2.435, 3.391, 0.182], [2.422, 6.166, 9.248], [1.669, 1.534, 5.847], [2.89, 8.162, 6.436], [2.799, 6.103, 3.228], [0.005, 3.779, 8.929], [5.164, 7.946, 9.737], [6.984, 9.383, 7.976], [0.093, 5.983, 3.879], [9.735, 8.76, 6.899], [9.063, 1.022, 3.902], [4.074, 10.275, 8.232], [5.964, 8.535, 5.585], [0.483, 8.98, 3.085], [3.884, 9.312, 1.469], [1.938, 0.351, 0.105], [4.883, 6.084, 7.539], [8.393, 0.413, 9.944], [6.512, 9.9, 0.31], [6.657, 3.0, 4.348], [3.519, 1.03, 2.232], [10.939, 6.309, 7.017], [0.771, 0.685, 3.01], [6.398, 0.814, 2.314], [4.611, 6.118, 0.537], [8.173, 4.933, 2.334]], "O": [[4.87, 1.111, 10.65], [5.579, 4.383, 9.611], [6.132, 7.53, 2.703], [0.332, 3.794, 5.749], [0.105, 0.806, 8.591], [4.608, 1.061, 4.945], [5.172, 3.961, 2.087], [10.583, 1.23, 0.667], [10.991, 10.636, 5.377], [7.357, 7.141, 0.209], [9.343, 10.147, 1.49], [1.735, 5.982, 0.755], [10.962, 3.866, 0.643], [8.659, 9.373, 4.115], [7.466, 0.722, 6.561], [10.384, 6.621, 1.514], [3.299, 3.168, 4.022], [2.775, 10.17, 4.153], [9.422, 8.859, 9.804], [8.204, 4.311, 9.54], [8.01, 2.364, 0.866], [6.319, 3.029, 7.244], [2.653, 2.207, 8.374], [0.739, 3.371, 3.03], [1.222, 8.874, 0.635], [8.478, 6.633, 4.941], [0.893, 9.212, 8.767], [9.997, 1.93, 6.505], [10.716, 6.275, 9.849], [2.721, 4.674, 6.13]]}}, "run_times": ["melt and quench on the learned potential PET-MAD-S 1.6 (with VASP's single points, to correct its pressure), 6 runs (97 to 99 atoms): 5,363 to 14,465 s each on 4 vCPUs (AMD EPYC, Intel Xeon).", "r²SCAN+rVV10 relaxation in VASP, 6 runs (97 to 99 atoms): 1,068 to 3,052 s each on 16 vCPUs (AMD EPYC, Intel Xeon).", "r²SCAN response to a field in VASP, 4 runs (97 to 99 atoms): 1,915 to 5,425 s each on 16 vCPUs (AMD EPYC, Intel Xeon).", "r²SCAN+rVV10 force constants in VASP, 4 runs (97 to 99 atoms): 941 to 6,915 s each on 16 vCPUs (AMD EPYC, Intel Xeon).", "r²SCAN+rVV10 elastic constants in VASP, 6 runs (97 to 99 atoms): 1,472 to 3,441 s each on 16 vCPUs (AMD EPYC, Intel Xeon).", "HSE06 levels in VASP, 4 runs (97 to 99 atoms): 484 to 951 s each on 16 vCPUs (AMD EPYC).", "r²SCAN optical spectrum in VASP, 4 runs (97 to 99 atoms): 1,220 to 1,842 s each on 16 vCPUs (AMD EPYC, Intel Xeon)."]}